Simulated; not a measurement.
{"formula": "Na2CaNpF8", "space_group": "I-4m2", "property": "electric field gradients and quadrupole couplings", "method": {"name": "r²SCAN+U (U = 1 eV on Np)", "program": "dft", "known_error": "In our tests on 74 crystals, none a known magnet or with a U, 83 quadrupole couplings lay typically 10% from the measured ones, but small ones can be far off, and in four salts with nearly degenerate d orbitals Fe's Mössbauer splittings were mostly 1.6 to 3 times too large."}, "notes": ["The gradients are for atoms at rest. Vzz is the tensor's principal value of largest size. A coupling is the size of eQVzz/h, for the isotope's tabulated quadrupole moment Q (Stone, IAEA, INDC(NDS)-0833, 2021). A site's number counts its element's sites in the structure's order.", "Spin–orbit coupling is left out, which can move the gradients at and beside Np. In our tests it moved some heavy elements' by next to nothing, and Bi's in Bi₂Se₃ by over half.", "The gradients are those of the magnetic state, whose order, uneven filling of the orbitals or slight distortion can give a site a gradient or an asymmetry that the structure's symmetry forbids. Where it makes a site's atoms differ, the largest is given. An NQR line leaves out the hyperfine field of that order, which would split it.", "The remaining notes are on the crystal's structure and ground state.", "The ground state's moments on neptunium are the spins alone, without the orbital moments that spin–orbit coupling brings. The real moments on neptunium, and their order, may be quite different, or they may vanish.", "With spin–orbit coupling a gap in r²SCAN+U is usually too narrow, so it needn't be nearer the real one than the gap without.", "r²SCAN+U can choose the wrong magnetic order, or give one to a crystal that really has none."], "caution": "The crystal's structure or ground state is in some doubt; see the notes after the results.", "structure": {"cell": {"a": 5.455, "c": 10.857}, "sites": [["Na", "2a", 0, 0, 0], ["Na", "2c", 0, 0.5, 0.25], ["Ca", "2b", 0, 0, 0.5], ["Np", "2d", 0, 0.5, 0.75], ["F", "16j", 0.2355, 0.2564, 0.628]], "relaxed_in": "r²SCAN+U (U = 1 eV on Np)", "starting_structure": "a calculated one from the Alexandria database"}, "values": {"sites": {"Na1": {"Vzz_1e21_V_per_m2": 0.0}, "Na2": {"Vzz_1e21_V_per_m2": 0.134, "asymmetry": 0.0, "Vzz_axis": "along c", "isotope": "23Na", "quadrupole_coupling_size_MHz": 0.336, "highest_NQR_line_MHz": 0.168}, "Ca": {"Vzz_1e21_V_per_m2": -0.34, "asymmetry": 0.0, "isotope": "43Ca", "quadrupole_coupling_size_MHz": 0.34, "highest_NQR_line_MHz": 0.073}, "Np": {"Vzz_1e21_V_per_m2": null}, "F": {"Vzz_1e21_V_per_m2": 3.69, "asymmetry": 0.22}}}, "ground_state": {"method": "r²SCAN+U", "program": "dft", "energy_above_hull_meV_per_atom": 0, "magnetic_order": "ferromagnetic", "kind_of_order_is_decided_in_this_method": false}, "notes_on_the_results": {"notes": ["In 10²¹ V/m², Vzz comes out as −3.05 (asymmetry 0.00) at Np. That isn't given as a value, since the f shell may be partly filled, and this calculation can't be relied on for which of its orbitals are filled.", "At Na1, Vzz is under 0.005 in size, and is counted as zero.", "The remaining notes are on the crystal's structure and ground state.", "The magnetic order is undecided, since the lowest states are too close to rank with confidence.", "The electrons with a U may settle in several states, and this is the lowest that a search found in this cell."]}, "run_times": {"this_property": ["r²SCAN+U single point with electric field gradients (12 atoms, 256 k-points, spin-polarised): 55 s on 4 vCPUs (AMD EPYC)."]}}